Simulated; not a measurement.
{"formula": "Sr3Ir4Sn4", "space_group": "I-43m", "property": "Mössbauer parameters", "of": {"nucleus": "119Sn"}, "method": {"name": "r²SCAN", "program": "dft", "known_error": "In our tests its isomer shifts missed 27 measured ones by 0.12 mm/s on average, and its splittings were typically a quarter off, and too large for tin(II)."}, "notes": ["The parameters are for atoms at rest. The splitting has the sign of eQVzz, for the excited nucleus's tabulated quadrupole moment Q of −132 mb (Stone, IAEA, INDC(NDS)-0833, 2021).", "The isomer shift is against CaSnO₃ or SnO₂, from the density at the nucleus by a straight line that is fitted to measured shifts. How well it ranks similar crystals hasn't been tested.", "Spin–orbit coupling is left out, which can move the gradients at and beside Ir and Sn. In our tests it moved some heavy elements' by next to nothing, and Bi's in Bi₂Se₃ by over half."], "values": {"sites": {"Sn": {"isomer_shift_mm_per_s": 1.67, "quadrupole_splitting_mm_per_s": 1.56, "Vzz_1e21_V_per_m2": -18.8, "asymmetry": 0, "Vzz_axis": "along ⟨111⟩ (towards a neighbouring Ir)"}}}, "structure": {"cell": {"a": 8.113}, "sites": [["Sr", "6b", 0, 0.5, 0.5], ["Ir", "8c", 0.1248, 0.1248, 0.1248], ["Sn", "8c", 0.3074, 0.3074, 0.3074]], "relaxed_in": "r²SCAN", "starting_structure": "a calculated one from the Materials Project"}, "ground_state": {"method": "r²SCAN", "program": "dft", "energy_above_hull_meV_per_atom": 0, "magnetic_order": "none"}, "notes_on_the_results": {"notes": ["By Löwdin's projections, Sn's valence shell holds 1.33 s and 2.83 p electrons, of which the p orbital along the axis of Vzz holds 1.00 electrons, and the two across it 0.92 each on average. These counts move charge from anions to cations, so they compare only between sites with like neighbours, and to about 0.03 electron. So small an imbalance says little about the gradient. In a few test crystals an s electron was worth about +3.6 mm/s of shift, and a p electron −0.4."]}, "run_times": {"this_property": ["r²SCAN single point with electric field gradients, 2 runs (11 atoms): 10 s (7×7×7 k-mesh) and 25 s (9×9×9 k-mesh) on 4 vCPUs (AMD EPYC).", "r²SCAN single point (11 atoms, 7×7×7 k-mesh): 21 s on 4 vCPUs (AMD EPYC).", "Together these used 3.7 vCPU-minutes."]}}